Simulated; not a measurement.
{"formula": "BiSbS3", "space_group": "Pnma", "property": "random alloy", "of": {"alloy": "(Bi1-xSbx)2S3", "x": 0.5}, "method": {"name": "r²SCAN+rVV10 on a special quasirandom cell of 120 atoms, at 0 K and without the entropy of mixing; the gap is HSE06's without spin–orbit coupling, self-consistent on one k-point, plus what a dense mesh adds in the end members, and with degenerate band edges averaged", "program": "The DFT code, and icet 4.0 for the arrangement", "known_error": "In our tests on 56 compounds of Tl, Pb or Bi, HSE06 without spin–orbit coupling missed the measured gap by 0.5 eV on average, and was usually too wide; in 15 alloys, mostly of tetrahedral semiconductors, its bowing was 0.2 eV off on average."}, "notes": ["A point with no name holds a band edge of an end member, and in the alloy may lie on a valley's slope.", "The distances are means over each shared site's 3 or 5 nearest atoms.", "Bi is spread evenly over 2 kinds of site, though real atoms may prefer one.", "Coordinates of k are in the reciprocal axes of the conventional cell."], "caution": "Some of these results are doubtful; see the notes after them.", "values": {"band_gap_eV": 1.98, "band_gap_with_spin_orbit_eV": 1.61, "gap_type": null, "valence_top_at": "Γ", "conduction_bottom_at": "Γ", "gaps_to_the_conduction_edge_at_other_points_eV": {"zone-boundary point k = (0, 0, 0.5)": 2.02, "near k = (0, 0.26, 0)": 2.11, "near k = (0.33, 0, 0)": 2.3}, "bowing_at_this_x_eV": 0.18, "bowing_with_spin_orbit_eV": 0.49, "end_members_gaps_in_this_structure_eV": {"Bi2S3": 1.98, "Sb2S3": 1.82}, "mixing_energy_meV_per_atom": 0.4, "interaction_parameter_eV_per_shared_site": 0.004, "formation_energy_eV_per_atom": -0.386, "density_g_per_cm3": 5.68, "volume_Å3_per_atom": 24.97, "volume_above_vegards_law_percent": 0.2, "mean_nearest_neighbour_distances_Å": {"Bi–S": 2.76, "Sb–S": 2.65}}, "structure": {"cell": {"a": 11.432, "b": 3.923, "c": 11.136}, "sites": [[{"Bi": 0.5, "Sb": 0.5}, "4c", 0.0221, 0.25, 0.1737], [{"Bi": 0.5, "Sb": 0.5}, "4c", 0.3461, 0.25, 0.9659], ["S", "4c", 0.0492, 0.25, 0.6259], ["S", "4c", 0.2095, 0.25, 0.3078], ["S", "4c", 0.3772, 0.25, 0.5586]], "relaxed_in": "r²SCAN+rVV10", "starting_structure": "one between the relaxed Bi2S3 and Sb2S3, both begun in the structure of Bi2S3, which is a measured one from the Crystallography Open Database"}, "ground_state": {"method": "r²SCAN+rVV10", "program": "dft", "energy_above_hull_meV_per_atom": 0}, "notes_on_the_results": {"notes": ["The direct and indirect gaps are too close to tell which is the smaller.", "The gap with spin–orbit coupling is HSE06's, less the 0.37 eV that the coupling takes from r²SCAN+rVV10's gap in this cell.", "The bowing is of the gap at Γ, which is 2.08 eV in Bi2S3 and 1.97 in Sb2S3.", "The structure is the supercell's average, in Bi2S3's symmetry, and the atoms lie up to 0.19 Å from its sites. A learned potential took the relaxation's first steps, and DFT finished it.", "The formation energy is relative to rhombohedral Bi, rhombohedral Sb and orthorhombic S₈.", "Another structure of this formula, one from the Materials Project in space group Pnma, lies 2 meV per atom above the crystal, which counts as a tie, and has nearly the same volume."]}, "run_times": {"this_property": ["r²SCAN+rVV10 single point, 2 runs (20 atoms): 8 s (12 k-points) and 31 s (20 k-points, spin-polarised) on 4 vCPUs.", "r²SCAN+rVV10 relaxation (20 atoms, 20 k-points, 7 steps): 17 s on 4 vCPUs (AMD EPYC 9R45).", "r²SCAN+rVV10 relaxation (20 atoms, 90 k-points, 2 steps): 17 s on 16 vCPUs (AMD EPYC).", "r²SCAN+rVV10 single point with band energies, 3 runs (20 atoms, 20 k-points): from 5 s (bands at 22 k-points) to 8 s (bands at 59 k-points) on 16 vCPUs (AMD EPYC), summing to 20 s.", "r²SCAN+rVV10 single point with band energies, 2 runs (20 atoms, 20 k-points, bands at 10 k-points): 9 to 11 s each on 4 vCPUs (AMD EPYC).", "r²SCAN+rVV10+SOC single point with band energies, 2 runs (20 atoms, 12 k-points): 13 s (bands at 16 k-points) and 18 s (with a search for the band edges over many further k-points) on 16 vCPUs (AMD EPYC).", "The learned potential PET-MAD, first guess at the structure, which DFT may not use (20 atoms): 12 s on 4 vCPUs (Intel Xeon).", "r²SCAN+rVV10 single point, 4 runs (20 atoms): from 31 s to 54 s (both of those: 48 k-points) on 4 vCPUs (Intel Xeon), summing to 2.5 min.", "r²SCAN+rVV10 relaxation, 4 runs: from 7 s (20 atoms, 12 k-points, 6 steps) to 3.4 min (120 atoms, 2×2×2 k-mesh, 7 steps) on 16 vCPUs (Intel Xeon), summing to 4.2 min.", "r²SCAN+rVV10 relaxation (20 atoms, 12 k-points, 7 steps): 43 s on 4 vCPUs (Intel Xeon).", "r²SCAN+rVV10 single point with band energies, 4 runs: from 6 s (20 atoms, 20 k-points, bands at 18 k-points) to 98 s (120 atoms, 1 k-point, bands at 5 k-points) on 16 vCPUs (Intel Xeon), summing to 2.1 min.", "r²SCAN+rVV10 single point with band energies, 4 runs (20 atoms): from 12 s to 23 s (both of those: 20 k-points, bands at 8 k-points) on 4 vCPUs (Intel Xeon), summing to 63 s.", "The learned potential PET-MAD, relaxations of the shaken end members, with the choice of their supercell (120 atoms): 51 s on 4 vCPUs (Intel Xeon).", "HSE06 single point with band energies, 2 runs (20 atoms, bands at 5 k-points): 20 s (32 k-points) and 21 s (24 k-points) on 32 vCPUs (Intel Xeon).", "HSE06 single point with band energies, 2 runs (20 atoms, 6 k-points, bands at 5 k-points): 47 to 60 s each on 16 vCPUs (Intel Xeon).", "icet and the learned potential PET-MAD, search for a special quasirandom structure, and its relaxation to start DFT from (120 atoms): 72 s on 4 vCPUs (Intel Xeon).", "r²SCAN+rVV10+SOC single point with band energies, 3 runs: from 10 s (20 atoms, 6 k-points, bands at 5 k-points) to 2.0 min (120 atoms, 1 k-point, bands at 1 k-point) on 16 vCPUs (Intel Xeon), summing to 2.4 min.", "HSE06 single point with unfolded bands (120 atoms, 1 k-point, bands at 5 k-points): 67 min on 32 vCPUs (Intel Xeon).", "Together these used 40 vCPU-hours.", "Of these, the runs added for a random alloy's supercell (methods run: r²SCAN+rVV10, a learned potential, HSE06, r²SCAN+rVV10+SOC) used 40 vCPU-hours.", "A calculation may also rest on runs that weren't added for it.", "Its runs, timed or not, include those on its pure end members."]}}